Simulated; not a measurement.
{"formula": "BaH2S8", "space_group": "P-1", "property": "orbital make-up of the electronic states", "method": {"name": "r²SCAN+rVV10, with Löwdin's projections of the states", "program": "our DFT code", "known_error": "In our tests on 61 crystals, our DFT code and VASP agreed within 0.05 eV on a centre and 1 point on a share nine times in ten, but another choice of orbitals often changes a share by 10 to 60% of itself, and typically moves a centre by 0.1 eV, or by 0.3 for an early metal's d and 0.7 for a metal's p."}, "notes": ["Our DFT code projects the states on free atoms' orbitals, made orthogonal by Löwdin's method, and our own script averages over energy, so counts and shares are approximate.", "A shell's centre is the mean energy of the middle 80% of its filled states, over all its element's atoms, and its marks are the means around their 10% and 90% points. Its count includes its share of the bonds, so a formally empty shell has one too.", "Energies are from the valence-band top, and states are counted down to −12 eV, or −17 for Ba 5p and S 3p. A shell may have gaps between its marks, so its centre is a mean and needn't be a level. Weight in a distant band can pull a mark far out, and the centre too.", "The shares of the highest filled and the lowest empty state are means over any states that are degenerate with them. Those within 0.3 eV can differ, since a flatter band nearby can outweigh that state.", "The rest of the states lies in shells that aren't named, such as most elements' outer s, or in no orbital, as between the atoms. Most metals' empty p shells aren't projected on, so their neighbours' counts and shares take in part of that weight.", "The empty d shell of Ba is projected on for the shares, and not for the counts.", "The d shell of Ba is wide enough to take in part of the neighbours' states, so its weight in the filled states can be too high.", "These states are calculated without spin–orbit coupling, which would split Ba 5p.", "The remaining notes are on the crystal's structure and ground state.", "The gap in r²SCAN+rVV10 is typically 20 to 30% too narrow, by our tests."], "structure": {"cell": {"a": 4.609, "b": 5.242, "c": 10.997, "alpha": 84.07, "beta": 80.76, "gamma": 74.1}, "sites": [["Ba", "1a", 0, 0, 0], ["H", "2i", 0.061, 0.9076, 0.6952], ["S", "2i", 0.163, 0.1583, 0.3506], ["S", "2i", 0.2424, 0.3253, 0.7429], ["S", "2i", 0.3988, 0.7729, 0.3963], ["S", "2i", 0.3969, 0.4011, 0.8985]], "relaxed_in": "r²SCAN+rVV10", "starting_structure": "a calculated one from the Alexandria database"}, "values": {"filled_shells": {"Ba 5p": {"electrons_per_atom": 6.0, "centre_eV": -12.67, "lower_mark_eV": -13.1, "upper_mark_eV": -12.0}, "H 1s": {"electrons_per_atom": 0.6, "centre_eV": -5.82, "lower_mark_eV": -8.9, "upper_mark_eV": -2.0}, "S 3p": {"electrons_per_atom": 4.3, "centre_eV": -3.38, "lower_mark_eV": -8.5, "upper_mark_eV": -0.7}}, "shares_within_0.3_eV_of_the_valence_band_top_percent": {"S 3p": 92, "Ba 5d": 4, "the rest": 4}, "shares_within_0.3_eV_of_the_conduction_band_bottom_percent": {"S 3p": 66, "Ba 5d": 11, "H 1s": 1, "the rest": 22}, "shares_of_the_highest_filled_state_percent": {"S 3p": 92, "Ba 5d": 4, "the rest": 4}, "shares_of_the_lowest_empty_state_percent": {"S 3p": 69, "Ba 5d": 6, "H 1s": 2, "the rest": 23}}, "ground_state": {"method": "r²SCAN+rVV10", "program": "our DFT code", "energy_above_hull_meV_per_atom": 76, "magnetic_order": "none"}, "notes_on_the_results": {"notes": ["The highest energy at which Ba 5p holds most of the states is −12.59 eV, with no empty range between that and the next filled states."]}, "run_times": {"this_property": ["Our DFT code, r²SCAN+rVV10 single point with density of states, 2 runs (11 atoms, 90 k-points, 715-point k-mesh for the density of states): 15 to 16 s each on 16 vCPUs (AMD EPYC).", "Of these, the runs added for the analysis of the shells (methods run: r²SCAN+rVV10) used 4.0 vCPU-minutes.", "Of these, the runs added for the analysis of the band edges (methods run: r²SCAN+rVV10) used 4.3 vCPU-minutes.", "A calculation may also rest on runs that weren't added for it."]}}